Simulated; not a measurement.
{"formula": "Sc2Mg2Fe", "space_group": "I4/mmm", "property": "magnetocrystalline anisotropy and orbital moments", "method": {"name": "r²SCAN with spin–orbit coupling, in the projected form, by second variation, summed by tetrahedra", "program": "dft", "known_error": "On 20 ferromagnetic metals in our tests, given their measured structures and orders, it had the measured easy direction for 16 and the anisotropy constant within a factor of two for 10, but another order can reverse its sign. r²SCAN has no unique form for spins that can tilt. On 60 random magnets with small cells, in the DFT code but with smearing, older PAW data and coarser k-meshes, the spin–orbit part in its multicollinear form, which we trust less, differed from the projected form's by a median of 21%, and had the other sign for 6. In the projected form, second variation came within 10% of self-consistent runs for 56 of the 58 of those that had both."}, "notes": ["The anisotropy is for 0 K, and includes the dipolar energy. We haven't tested the orbital moments against measurements.", "The remaining notes are on the crystal's structure and ground state.", "r²SCAN puts the magnetic metals Cr, Fe and Co too low in energy beside many of their compounds, so one that has been made can seem unstable, most of all where that element is among its competing phases.", "r²SCAN can give a metal moments that are too large, or that the real one lacks, and can choose the wrong order."], "values": {"anisotropy_constant_MJ_per_m3": -0.22, "anisotropy_energy_meV_per_magnetic_atom": -0.14, "easy_plane_at_right_angles_to": "c", "direction_is_clear_of_the_k_point_error": true, "orbital_moments_μB": {"spins along c": {"Sc": -0.003, "Fe": 0.053}, "spins along a": {"Sc": -0.003, "Fe": 0.056}}}, "structure": {"cell": {"a": 3.238, "c": 19.681}, "sites": [["Sc", "4e", 0, 0, 0.4215], ["Mg", "4e", 0, 0, 0.1963], ["Fe", "2a", 0, 0, 0]], "relaxed_in": "r²SCAN", "starting_structure": "a calculated one from the Alexandria database"}, "ground_state": {"method": "r²SCAN", "program": "dft", "energy_above_hull_meV_per_atom": 31, "magnetic_order": "antiferromagnetic"}, "notes_on_the_results": {"notes": ["In the calculated order, spins are parallel out to 9.71 Å, and opposed in all of the Fe–Fe pairs at 10.10 Å and in none at 10.24 Å. The real crystal's pattern can be another.", "Spin–orbit coupling is added to the collinear state by second variation. In r²SCAN the spin moments within atomic spheres are Sc ±0.30, Fe ±2.40 μB.", "The spins lie in the plane at right angles to c. Along c they cost 0.145 meV per magnetic atom more, so K = −0.225 MJ/m³, to within about 0.021 from the k-points and how they are summed.", "In meV per magnetic atom, the energy along a less that along c is made of −0.128 from spin–orbit coupling in second variation with smearing, +0.014 from removing the smearing and −0.031 from the dipolar fields between the atoms (without a sample's shape). Half the change in each element's spin–orbit energy is Sc −0.005, Mg +0.000, Fe −0.121. That splits what two elements cause together equally between them, and would add up to the first part if second order were exact.", "Orbital moments are means over a site's atoms, projected on orthogonalised (Löwdin) atomic orbitals, in second variation, and positive where parallel to the atom's spin.", "The dipolar part is summed over the spin density of the run without spin–orbit coupling. It leaves out each atom's field on itself, taking an atom to be all the points that lie nearest to it. With touching spheres as the atoms, it would be −0.030 meV per magnetic atom, in place of −0.031.", "In its projected form, r²SCAN sees the spin density only along the direction that is being tested, so a tilt of the spins away from that direction has no exchange field.", "The finest k-mesh has 1,568 points. The directions' energies are summed on it by tetrahedra, which have no smearing but converge more slowly with the k-mesh. The density, the spin and orbital moments and the elements' shares have a Gaussian smearing of 0.1 eV. The PAW data and the cutoff, of 561 eV, are the defaults of the DFT code."]}, "run_times": {"this_property": ["r²SCAN single point (10 atoms, 196 k-points, spin-polarised): 19 s on 4 vCPUs (Intel Xeon).", "NumPy and SciPy, dipolar sum over the spin density: 4 s on 4 vCPUs (Intel Xeon).", "r²SCAN single point with force-theorem magnetic anisotropy, continued from the converged state, 2 runs (10 atoms, 196 k-points, spin-polarised): 61 s and 3.5 min (1,568-point k-mesh for the non-self-consistent bands) on 4 vCPUs (Intel Xeon).", "Together these used 20 vCPU-minutes."]}}